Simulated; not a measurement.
{"formula": "Ag3TeS", "space_group": "P-1", "property": "Seebeck coefficient against doping and temperature", "of": {"carriers": "holes"}, "method": {"name": "Boltzmann equation at a constant relaxation time, on HSE06's bands with spin–orbit coupling, as our own script fitted them to its levels and r²SCAN's", "program": "The DFT code and BoltzTraP2 26.3.1", "known_error": "In our tests on five undoped semimetals at 300 K, it had the wrong sign in two, and missed the measured coefficients by 8 to 79 μV/K, while it gave another, Fe₂VAl, a false gap of about 1 eV. In later tests with the DFT code on ScAs and WSi₂, whose bands overlap by over 1 eV, it had the right signs, and missed their small coefficients by up to 7 μV/K. Our only test on a doped crystal whose bands overlap by over 0.1 eV in r²SCAN was Cu₃SbSe₄, which is really a semiconductor, and there it missed measured coefficients by up to 370 μV/K."}, "notes": ["Each mass is that of one parabolic band with as many holes and the same conductivity or Seebeck coefficient. Those are of the holes alone, and count the undoped crystal's own among them. The Seebeck mass is null where no such band was found.", "While one sign of carrier conducts, the coefficient depends on how the relaxation time changes with energy, and not on its length. The second set of values has scattering in proportion to the density of states, which in doped crystals missed measurements by more, nearly always falling short, and sometimes had the wrong sign. Among undoped semimetals it had the measured sign in CoSi, NbP, NbAs, TaAs and ScAs, but on r²SCAN's bands not in Fe₂VAl.", "Doping only moves the Fermi level in the static crystal's bands, which is crude at 10²¹ per cm³. Phonon drag and polarons are left out, and whether the crystal can be so doped or so heated isn't calculated."], "caution": "Some of these results are doubtful; see the notes after them.", "values": {"seebeck_coefficient_microvolt_per_K": null}, "structure": {"cell": {"a": 5.911, "b": 6.829, "c": 7.213, "alpha": 61.17, "beta": 68.93, "gamma": 67.27}, "sites": [["Ag", "2i", 0.0718, 0.2389, 0.1248], ["Ag", "2i", 0.1205, 0.1809, 0.6025], ["Ag", "2i", 0.3848, 0.8637, 0.9666], ["Te", "2i", 0.36, 0.8584, 0.4176], ["S", "2i", 0.1334, 0.5812, 0.184]], "relaxed_in": "r²SCAN", "starting_structure": "a calculated one from the Alexandria database"}, "ground_state": {"method": "r²SCAN", "program": "dft", "energy_above_hull_meV_per_atom": 59, "magnetic_order": "none"}, "notes_on_the_results": {"notes": ["The interpolation misses further points by about 15 meV, which is more than our check allows. So the figures are only a guide, and aren't counted as this crystal's values.", "The bands are r²SCAN's, corrected by a fit to HSE06's own levels at 56 k-points. Near the edges the fit misses a point that is left out of it by about 14 meV, on average.", "The bands have an overlap of 1.44 eV, against an overlap of 1.14 eV in r²SCAN with spin–orbit coupling. A narrow gap or an overlap can change much with the method, and these results with it. HSE06 was made self-consistent on a thin k-mesh, which can widen a narrow gap by about 0.05 eV.", "Within 0.3 eV of their top, the valence bands have maxima at a point near k = (0.53, 0.47, 0.22) (2 valleys). Here k is in the reciprocal axes of the conventional cell. Valleys with a barrier of under 15 meV between them count as one.", "BoltzTraP2 interpolated the bands from 641 k-points that symmetry leaves distinct, and misses further points in and around the overlap by about 15 meV.", "If the real crystal has a gap, even HSE06 may leave it too narrow or closed, since the structure was relaxed without one, which can move the bonds that set it.", "The undoped crystal's own electrons and holes change the coefficient by 10 μV/K or more up to 10²¹ per cm³ at 300 K, up to 10²¹ at 600 K and up to 10²¹ at 900 K, and the second set's often at heavier doping and lower temperature too. Those values, of which some even have their sign reversed, hang on the overlap, and on giving electrons and holes the same relaxation time.", "The undoped values hang on the overlap, and the coefficient above all on the assumption that electrons and holes have the same relaxation time.", "The values without an axis are for grains of all orientations side by side. In so low a symmetry the axes are the conductivity's principal ones, which are found anew at each doping and temperature. It can conduct under 5% as well along the third as it does at best, so the coefficient there is of little use, and a few carriers of the other sign can set it.", "No doping that was calculated gives the coefficient the carriers' own sign, so they have no power factor."]}, "run_times": {"this_property": ["r²SCAN+SOC single point with band energies, 12 runs (10 atoms, 252 k-points): from 48 s (bands at 14 k-points) to 3.0 min (bands at 92 k-points) on 16 vCPUs, summing to 18 min.", "Gaussian-process model of a hybrid's correction to the bands, 4 runs: 1 s each on 4 vCPUs (AMD EPYC), summing to 4 s.", "HSE06+SOC single point with band energies, 6 runs (10 atoms, 3×3×3 k-mesh, light settings): from 56 s to 3.2 min (both of those: bands at 6 k-points) on 32 vCPUs, summing to 12 min.", "BoltzTraP2, band interpolation and Boltzmann transport (10 atoms, 9 bands, 641 irreducible k-points): 13 s on 4 vCPUs (AMD EPYC).", "BoltzTraP2, band interpolation and search for valleys (10 atoms, 9 bands, 641 irreducible k-points): 10 s on 4 vCPUs (AMD EPYC).", "Together these used 11 vCPU-hours."]}}